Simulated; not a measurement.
{"material": "AuCu₃ on CdSe(10-10)", "family": "metallic compounds on III–V and II–VI semiconductors", "design": {"semiconductor": "CdSe", "face": "(10-10)", "contact": "AuCu3"}, "name": "AuCu₃ on CdSe(10-10)", "semiconductor": "CdSe", "semiconductor_face": "(10-10)", "contact": "AuCu3", "contact_structure": "relaxed from COD 9013496", "contact_space_group": "Pm-3m", "spin": "none, so any magnetic order is left out", "terminating_element": null, "segregated_element": null, "method": "Periodic cells of alternating semiconductor and contact, each with two interfaces and its own orientation of the contact, which takes the strain. The learned potential PET-MAD chose each cell's endings and arrangement. Our DFT code then relaxed all but the semiconductor's middle in r²SCAN (PAW, 480 eV). A barrier joins r²SCAN's Fermi level to the bulk's HSE06 band edges through the electrostatic potential in that middle, with spin–orbit coupling in the valence edge. It and the interface energy are means of the cell's two interfaces. The interface energy is against the bulk semiconductor and the strained contact, whose strain energy is the learned potential's, at the chemical potentials given, which are in the middle of any range that is left free, and against the pure element for any added atoms. That with no reservoir has each cell at the potentials that favour it least, of those that the two crystals allow. A relaxation has settled once its forces are under 0.12 eV/Å and the next step promises under 0.03 eV, or once they are under 0.35 eV/Å and two steps have gained under 0.03 eV.", "check_against_measurements": {"summary": "This method failed its comparison with measurements on such contacts. Against 47 published barriers of cleanly laid contacts on III–V crystals, nearly all pure metals and two on an antimony-covered face, it was 0.30 eV off (root mean square), and 0.19 eV too low on average. The difference between two contacts on one crystal was 0.22 eV off, which is worse than the 0.17 eV of predicting none, though the difference between two semiconductors under one metal did beat that. These compounds, the ordered alloys and interface energies are unchecked. So these values are this method's, and aren't known to be a real contact's.", "properties": {}}, "notes": ["every interface is clean and at 0 K; the search lets the outer 3 to 4 Å of each crystal mix, which for a reactive metal can take up most or all of the contact, as that may be only 11 Å thick", "the search is short and can miss the lowest arrangement, and the barriers have no image lowering or band bending", "the k-mesh is shifted to leave out the zone's centre, so states at a band's very edge aren't sampled; a negative barrier means that the Fermi level lies in the band, and its size is rough", "VASP supplied the band edges' small steps from the k-mesh to the true extrema, and the spin–orbit shift", "the comparison with measurements above has no II–VI crystal; in a separate one, electron barriers on ZnS, ZnTe and CdTe were nearly 0.4 eV too low"], "caution": "Some of these results are doubtful; see the notes after them.", "electron_barrier_eV": 0.09, "hole_barrier_eV": 1.33, "hse06_band_gap_eV": 1.41, "interface_energy_J_per_m2": 0.94, "interface_energy_with_no_reservoir_J_per_m2": 1.07, "values_are": "means over the cells", "cells_without_a_result": 0, "barrier_standard_error_eV": 0.14, "barrier_standard_error_is": "from these cells' scatter", "chemical_potentials_against_the_elements_eV": {"Cd": -0.76, "Se": -0.76, "Au": -0.08, "Cu": -0.03}, "cells": [{"contact_face": "(210)", "contact_strains_percent": [4.1, -5.1], "area_angstrom2": 61.6, "formula": "Au17Cd26Cu44Se28", "electron_barrier_eV": -0.06, "hole_barrier_eV": 1.47, "interface_energy_J_per_m2": 1.01, "rough_electron_barriers_at_the_semiconductors_upper_and_lower_faces_from_the_field_in_its_middle_eV": [0.05, -0.17], "k_mesh": [4, 4, 1], "largest_force_eV_per_angstrom": 0.063, "relaxation_settled": true, "thickest_mixed_layer_angstrom": 0.0, "contact_atoms": 61, "contact_atoms_over_3.6_angstrom_from_the_semiconductors": 41, "structure_from_the_learned_potential": {"lattice_angstrom": [[0.0, 7.089, 0.0], [-8.692, 0.0, 0.0], [0.56, 3.375, 38.457]], "species": ["Cu", "Cu", "Cu", "Cu", "Cu", "Cu", "Au", "Au", "Cu", "Cu", "Cu", "Cu", "Au", "Au", "Cu", "Cu", "Cu", "Se", "Cd", "Se", "Se", "Se", "Cd", "Cd", "Se", "Cd", "Se", "Cd", "Cd", "Se", "Cd", "Se", "Cd", "Se", "Cd", "Se", "Cd", "Se", "Cd", "Se", "Cd", "Se", "Cd", "Se", "Cd", "Se", "Cd", "Se", "Cd", "Se", "Cd", "Se", "Cd", "Se", "Cd", "Se", "Cd", "Se", "Cd", "Se", "Cd", "Cd", "Se", "Se", "Se", "Cd", "Cd", "Se", "Cd", "Se", "Se", "Au", "Cu", "Au", "Au", "Cu", "Cu", "Cu", "Cu", "Au", "Au", "Cu", "Cu", "Cu", "Cu", "Cu", "Cu", "Cu", "Cu", "Au", "Au", "Cu", "Cu", "Cu", "Cu", "Cu", "Cu", "Au", "Au", "Cu", "Cu", "Cu", "Cu", "Cu", "Cu", "Au", "Au", "Cu", "Cu", "Cu", "Cu", "Cu", "Cu", "Au", "Au"], "cartesian_positions_angstrom": [[-2.983, 2.554, -15.86], [-2.991, 6.021, -15.854], [-7.279, 4.288, -15.798], [-7.374, 0.743, -15.712], [-1.347, 4.286, -15.024], [-1.151, 0.738, -14.955], [-5.605, 2.472, -14.931], [-5.596, 6.1, -14.919], [-3.786, 0.764, -14.329], [-3.868, 4.265, -14.121], [-8.228, 5.98, -14.051], [-8.234, 2.604, -14.017], [-2.125, 2.465, -13.35], [-2.138, 6.112, -13.357], [-6.675, 0.744, -13.271], [-6.416, 4.273, -13.244], [-0.294, 0.672, -12.31], [-8.609, 4.324, -12.14], [-4.417, 0.138, -11.79], [-4.438, 4.478, -11.706], [-6.863, 0.789, -10.811], [-2.107, 0.803, -10.627], [-2.173, 3.466, -10.594], [-6.624, 3.398, -10.508], [-2.151, 4.4, -8.151], [-6.557, -0.058, -8.199], [-6.518, 4.387, -8.105], [-2.158, 7.058, -8.086], [-8.695, 3.524, -6.856], [-8.674, 0.869, -6.907], [-4.317, 3.51, -6.869], [-4.384, 0.849, -6.954], [-4.346, 7.088, -4.391], [-4.346, 4.424, -4.391], [-8.692, 7.088, -4.391], [-8.692, 4.424, -4.391], [-6.519, 3.544, -3.136], [-6.519, 0.879, -3.136], [-2.173, 3.544, -3.136], [-2.173, 0.879, -3.136], [-2.173, 7.088, -0.627], [-2.173, 4.424, -0.627], [-6.519, 7.088, -0.627], [-6.519, 4.424, -0.627], [-4.346, 3.544, 0.627], [-4.346, 0.879, 0.627], [-8.692, 3.544, 0.627], [-8.692, 0.879, 0.627], [-8.692, 7.088, 3.136], [-8.692, 4.424, 3.136], [-4.346, 7.088, 3.136], [-4.346, 4.424, 3.136], [-2.173, 3.544, 4.391], [-2.173, 0.879, 4.391], [-6.519, 3.544, 4.391], [-6.519, 0.879, 4.391], [-6.528, 7.08, 6.894], [-6.46, 4.413, 6.922], [-2.182, 7.09, 6.874], [-2.2, 4.43, 6.892], [-0.001, 3.518, 8.015], [-4.305, 3.484, 8.19], [-0.024, 0.881, 8.137], [-4.342, 0.84, 8.179], [-8.625, 4.502, 10.49], [-4.254, 7.035, 10.659], [-0.085, 0.111, 10.66], [-4.069, 4.38, 10.77], [-6.44, 3.628, 11.656], [-6.472, 0.894, 11.773], [-2.239, 0.603, 12.275], [-1.778, 4.037, 12.288], [-4.145, 4.112, 13.284], [-8.43, 5.803, 13.386], [-8.468, 2.424, 13.411], [-2.405, 6.006, 14.062], [-2.426, 2.242, 14.098], [-6.788, 0.56, 14.164], [-6.699, 4.128, 14.314], [-4.97, 5.955, 14.931], [-4.98, 2.284, 14.942], [-0.737, 4.12, 14.999], [-0.588, 0.554, 15.051], [-3.264, 4.121, 15.695], [-7.6, 5.906, 15.871], [-7.599, 2.327, 15.884], [-3.28, 0.57, 15.888], [-5.824, 4.119, 16.68], [-5.878, 0.57, 16.673], [-1.552, 2.347, 16.691], [-1.56, 5.876, 16.694], [-4.142, 2.36, 17.526], [-4.144, 5.871, 17.528], [-8.488, 4.117, 17.532], [-8.514, 0.569, 17.587], [-2.426, 4.112, 18.384], [-2.404, 0.571, 18.395], [-6.747, 2.35, 18.388], [-6.747, 5.88, 18.382], [-0.665, 2.371, 19.239], [-0.668, 5.862, 19.241], [-5.01, 4.115, 19.235], [-5.018, 0.572, 19.242], [-7.612, 4.117, 20.112], [-7.605, 0.568, 20.081], [-3.279, 2.336, 20.092], [-3.28, 5.895, 20.091], [-5.888, 2.356, 20.951], [-5.89, 5.877, 20.943], [-1.534, 4.115, 20.957], [-1.516, 0.572, 20.887], [-4.176, 4.114, 21.758], [-4.178, 0.573, 21.829], [-8.477, 2.326, 21.786], [-8.475, 5.904, 21.794]]}, "structure_relaxed_in_r2scan": {"lattice_angstrom": [[0.0, 7.089, 0.0], [-8.692, 0.0, 0.0], [0.568, 3.36, 38.509]], "species": ["Cu", "Cu", "Cu", "Cu", "Cu", "Cu", "Au", "Au", "Cu", "Cu", "Cu", "Cu", "Au", "Au", "Cu", "Cu", "Cu", "Se", "Cd", "Se", "Se", "Se", "Cd", "Cd", "Se", "Cd", "Se", "Cd", "Cd", "Se", "Cd", "Se", "Cd", "Se", "Cd", "Se", "Cd", "Se", "Cd", "Se", "Cd", "Se", "Cd", "Se", "Cd", "Se", "Cd", "Se", "Cd", "Se", "Cd", "Se", "Cd", "Se", "Cd", "Se", "Cd", "Se", "Cd", "Se", "Cd", "Cd", "Se", "Se", "Se", "Cd", "Cd", "Se", "Cd", "Se", "Se", "Au", "Cu", "Au", "Au", "Cu", "Cu", "Cu", "Cu", "Au", "Au", "Cu", "Cu", "Cu", "Cu", "Cu", "Cu", "Cu", "Cu", "Au", "Au", "Cu", "Cu", "Cu", "Cu", "Cu", "Cu", "Au", "Au", "Cu", "Cu", "Cu", "Cu", "Cu", "Cu", "Au", "Au", "Cu", "Cu", "Cu", "Cu", "Cu", "Cu", "Au", "Au"], "cartesian_positions_angstrom": [[-2.986, 2.577, -15.896], [-2.993, 6.023, -15.894], [-7.276, 4.3, -15.802], [-7.355, 0.756, -15.748], [-1.367, 4.301, -15.073], [-1.106, 0.756, -14.966], [-5.593, 2.488, -14.943], [-5.579, 6.109, -14.918], [-3.755, 0.777, -14.366], [-3.863, 4.276, -14.082], [-8.212, 5.975, -14.06], [-8.213, 2.632, -14.025], [-2.099, 2.491, -13.376], [-2.112, 6.113, -13.378], [-6.692, 0.753, -13.295], [-6.397, 4.278, -13.256], [-0.302, 0.7, -12.332], [-8.59, 4.346, -12.084], [-4.428, 0.109, -11.878], [-4.475, 4.467, -11.619], [-6.874, 0.777, -10.804], [-2.114, 0.784, -10.621], [-2.177, 3.451, -10.617], [-6.625, 3.373, -10.47], [-2.157, 4.394, -8.14], [-6.558, -0.05, -8.24], [-6.533, 4.391, -8.057], [-2.164, 7.065, -8.105], [-8.714, 3.504, -6.864], [-8.673, 0.854, -6.891], [-4.32, 3.498, -6.887], [-4.393, 0.836, -6.933], [-4.346, 7.088, -4.391], [-4.346, 4.424, -4.391], [-8.692, 7.088, -4.391], [-8.692, 4.424, -4.391], [-6.519, 3.544, -3.136], [-6.519, 0.879, -3.136], [-2.173, 3.544, -3.136], [-2.173, 0.879, -3.136], [-2.173, 7.088, -0.627], [-2.173, 4.424, -0.627], [-6.519, 7.088, -0.627], [-6.519, 4.424, -0.627], [-4.346, 3.544, 0.627], [-4.346, 0.879, 0.627], [-8.692, 3.544, 0.627], [-8.692, 0.879, 0.627], [-8.692, 7.088, 3.136], [-8.692, 4.424, 3.136], [-4.346, 7.088, 3.136], [-4.346, 4.424, 3.136], [-2.173, 3.544, 4.391], [-2.173, 0.879, 4.391], [-6.519, 3.544, 4.391], [-6.519, 0.879, 4.391], [-6.532, 7.076, 6.912], [-6.455, 4.412, 6.894], [-2.193, 7.077, 6.884], [-2.22, 4.423, 6.871], [-0.006, 3.528, 7.993], [-4.322, 3.485, 8.214], [-0.035, 0.884, 8.107], [-4.346, 0.839, 8.157], [-8.645, 4.496, 10.439], [-4.295, 7.024, 10.664], [-0.096, 0.091, 10.648], [-4.082, 4.372, 10.745], [-6.464, 3.684, 11.713], [-6.502, 0.935, 11.718], [-2.254, 0.6, 12.221], [-1.759, 4.075, 12.312], [-4.143, 4.106, 13.276], [-8.417, 5.812, 13.403], [-8.48, 2.418, 13.435], [-2.407, 6.027, 14.05], [-2.429, 2.23, 14.08], [-6.777, 0.563, 14.146], [-6.691, 4.128, 14.338], [-4.964, 5.959, 14.928], [-4.977, 2.282, 14.944], [-0.756, 4.129, 15.002], [-0.572, 0.554, 15.071], [-3.259, 4.122, 15.698], [-7.594, 5.915, 15.899], [-7.598, 2.318, 15.913], [-3.28, 0.571, 15.89], [-5.831, 4.118, 16.71], [-5.868, 0.569, 16.693], [-1.558, 2.343, 16.688], [-1.565, 5.881, 16.694], [-4.142, 2.358, 17.546], [-4.144, 5.871, 17.543], [-8.486, 4.119, 17.527], [-8.524, 0.568, 17.624], [-2.432, 4.109, 18.388], [-2.411, 0.571, 18.401], [-6.754, 2.349, 18.408], [-6.755, 5.881, 18.401], [-0.663, 2.395, 19.257], [-0.665, 5.836, 19.259], [-4.998, 4.113, 19.244], [-5.013, 0.572, 19.258], [-7.591, 4.113, 20.15], [-7.57, 0.57, 20.115], [-3.263, 2.33, 20.109], [-3.264, 5.896, 20.106], [-5.87, 2.359, 20.978], [-5.873, 5.869, 20.965], [-1.527, 4.115, 21.006], [-1.494, 0.571, 20.89], [-4.15, 4.114, 21.777], [-4.174, 0.57, 21.842], [-8.46, 2.32, 21.825], [-8.458, 5.909, 21.827]]}}, {"contact_face": "(100)", "contact_strains_percent": [-0.3, -5.0], "area_angstrom2": 92.4, "formula": "Au28Cd42Cu70Se42", "electron_barrier_eV": 0.23, "hole_barrier_eV": 1.19, "interface_energy_J_per_m2": 0.88, "k_mesh": [4, 2, 1], "largest_force_eV_per_angstrom": 0.053, "relaxation_settled": true, "thickest_mixed_layer_angstrom": 0.0, "contact_atoms": 98, "contact_atoms_over_3.6_angstrom_from_the_semiconductors": 70, "structure_from_the_learned_potential": {"lattice_angstrom": [[4.346, 7.089, 0.0], [-8.692, 7.089, 0.0], [2.809, -4.59, 40.17]], "species": ["Cu", "Cu", "Cu", "Cu", "Cu", "Cu", "Cu", "Cu", "Cu", "Cu", "Cu", "Cu", "Cu", "Cu", "Cu", "Cu", "Cu", "Cu", "Cu", "Au", "Au", "Cu", "Au", "Au", "Cu", "Au", "Au", "Au", "Cd", "Cd", "Cd", "Se", "Se", "Se", "Se", "Se", "Cd", "Cd", "Cd", "Se", "Se", "Cd", "Se", "Se", "Cd", "Cd", "Cd", "Se", "Cd", "Se", "Cd", "Se", "Cd", "Se", "Cd", "Se", "Cd", "Se", "Cd", "Se", "Cd", "Se", "Cd", "Se", "Cd", "Se", "Cd", "Se", "Cd", "Se", "Cd", "Se", "Cd", "Se", "Cd", "Se", "Cd", "Se", "Cd", "Se", "Cd", "Se", "Cd", "Se", "Cd", "Se", "Cd", "Se", "Cd", "Se", "Cd", "Se", "Cd", "Se", "Cd", "Cd", "Se", "Se", "Cd", "Se", "Se", "Cd", "Cd", "Cd", "Se", "Se", "Se", "Se", "Se", "Cd", "Cd", "Cd", "Au", "Au", "Au", "Cu", "Au", "Cu", "Au", "Au", "Au", "Cu", "Cu", "Cu", "Cu", "Cu", "Cu", "Cu", "Cu", "Cu", "Cu", "Cu", "Cu", "Cu", "Cu", "Cu", "Cu", "Cu", "Cu", "Cu", "Cu", "Au", "Cu", "Au", "Cu", "Au", "Cu", "Au", "Cu", "Au", "Cu", "Au", "Cu", "Au", "Cu", "Cu", "Cu", "Cu", "Cu", "Cu", "Cu", "Cu", "Cu", "Cu", "Cu", "Cu", "Cu", "Cu", "Cu", "Au", "Cu", "Au", "Cu", "Au", "Cu", "Au", "Cu", "Au", "Cu", "Au", "Cu", "Au"], "cartesian_positions_angstrom": [[-1.609, 1.515, -16.242], [-4.059, 12.552, -16.229], [-2.837, 7.037, -16.228], [-3.472, 4.517, -16.233], [-5.324, 7.518, -16.208], [0.233, 9.092, -16.215], [-0.343, 6.495, -16.222], [2.103, 5.967, -16.212], [-7.802, 8.095, -16.203], [-4.714, 10.08, -16.19], [-0.966, 3.994, -16.186], [1.495, 3.51, -16.167], [-5.964, 4.994, -16.158], [-2.23, 9.637, -16.154], [3.657, 7.019, -14.571], [-2.524, 3.008, -14.458], [-1.275, 8.033, -14.421], [-6.233, 9.05, -14.389], [-4.433, 5.992, -14.375], [1.216, 7.568, -14.298], [-1.947, 5.557, -14.287], [0.522, 5.0, -14.273], [-3.755, 8.535, -14.26], [-5.69, 11.595, -14.239], [-3.184, 11.092, -14.224], [-6.901, 6.574, -14.231], [-0.68, 10.518, -14.189], [-0.055, 2.392, -14.146], [-0.243, 6.981, -12.006], [-0.0, 0.274, -12.01], [-4.57, 7.212, -11.947], [-4.216, 11.648, -11.927], [0.047, 4.242, -11.927], [-4.348, 4.477, -11.892], [2.033, 7.875, -10.753], [-2.298, 7.938, -10.668], [-2.199, 3.428, -10.672], [-2.116, 10.576, -10.608], [-6.371, 10.697, -10.646], [-6.597, 8.055, -10.535], [-2.169, 4.391, -8.192], [2.165, 7.117, -8.187], [-2.168, 11.501, -8.133], [2.194, 4.455, -8.144], [-2.177, 7.056, -8.149], [-6.532, 7.066, -8.059], [0.016, 10.62, -6.888], [-0.012, 7.958, -6.912], [-4.348, 10.626, -6.886], [-4.338, 7.964, -6.893], [0.015, 3.561, -6.903], [-0.028, 0.896, -6.895], [0.0, 7.088, -4.391], [0.0, 4.424, -4.391], [-4.346, 7.088, -4.391], [-4.346, 4.424, -4.391], [-4.346, 14.177, -4.391], [-4.346, 11.513, -4.391], [-2.173, 3.544, -3.136], [2.173, 7.968, -3.136], [-2.173, 10.633, -3.136], [-2.173, 7.968, -3.136], [-6.519, 10.633, -3.136], [-6.519, 7.968, -3.136], [2.173, 7.088, -0.627], [2.173, 4.424, -0.627], [-2.173, 7.088, -0.627], [-2.173, 4.424, -0.627], [-6.519, 7.088, -0.627], [-2.173, 11.513, -0.627], [0.0, 3.544, 0.627], [0.0, 0.879, 0.627], [0.0, 10.633, 0.627], [0.0, 7.968, 0.627], [-4.346, 10.633, 0.627], [-4.346, 7.968, 0.627], [-4.346, 14.177, 3.136], [-4.346, 11.513, 3.136], [0.0, 7.088, 3.136], [0.0, 4.424, 3.136], [-4.346, 7.088, 3.136], [-4.346, 4.424, 3.136], [-6.519, 10.633, 4.391], [-6.519, 7.968, 4.391], [-2.173, 3.544, 4.391], [2.173, 7.968, 4.391], [-2.173, 10.633, 4.391], [-2.173, 7.968, 4.391], [-6.515, 7.077, 6.882], [-2.155, 11.503, 6.896], [2.198, 7.103, 6.901], [2.159, 4.437, 6.897], [-2.149, 7.071, 6.884], [-2.173, 4.408, 6.915], [-4.348, 10.599, 8.059], [0.006, 10.593, 8.145], [0.03, 0.905, 8.147], [-4.334, 7.948, 8.134], [0.007, 3.567, 8.182], [0.011, 7.93, 8.189], [-4.404, 11.594, 10.535], [-4.28, 7.017, 10.606], [-8.528, 7.148, 10.649], [-0.009, 6.972, 10.67], [-4.459, 4.38, 10.668], [-0.116, 4.33, 10.747], [-2.164, 8.003, 11.89], [2.234, 7.793, 11.917], [-6.371, 8.094, 11.927], [-2.386, 10.731, 11.947], [-2.392, 3.432, 11.987], [2.193, 3.811, 12.008], [2.132, 5.894, 14.154], [-2.838, 6.938, 14.184], [-4.708, 10.08, 14.227], [-5.343, 7.513, 14.22], [-7.85, 8.005, 14.236], [-1.636, 1.408, 14.27], [-5.912, 4.957, 14.257], [0.243, 9.059, 14.28], [-0.941, 3.981, 14.292], [-2.24, 9.5, 14.373], [-4.046, 12.554, 14.388], [-3.433, 4.451, 14.412], [-0.337, 6.51, 14.458], [1.501, 3.429, 14.565], [-4.386, 6.058, 16.15], [-3.773, 8.505, 16.156], [3.684, 7.014, 16.166], [1.221, 7.501, 16.185], [-6.87, 6.499, 16.189], [-0.056, 2.385, 16.207], [-1.925, 5.51, 16.212], [-5.613, 11.595, 16.206], [-2.501, 2.915, 16.214], [-3.135, 11.027, 16.205], [-0.646, 10.543, 16.218], [-1.282, 8.024, 16.227], [-6.214, 8.971, 16.226], [0.579, 5.017, 16.242], [-2.202, 9.541, 18.143], [-5.92, 4.984, 18.12], [-4.063, 12.571, 18.13], [-7.79, 8.009, 18.169], [-1.58, 1.431, 18.153], [-0.96, 3.964, 18.132], [-3.443, 4.479, 18.12], [-2.828, 7.018, 18.157], [-5.307, 7.51, 18.153], [-4.686, 10.043, 18.138], [1.523, 3.456, 18.121], [2.148, 6.002, 18.15], [-0.344, 6.505, 18.164], [0.287, 9.031, 18.164], [-0.653, 10.557, 20.086], [-3.13, 11.057, 20.083], [-6.854, 6.485, 20.075], [3.695, 7.008, 20.083], [-0.032, 2.464, 20.085], [-2.511, 2.968, 20.092], [-1.888, 5.473, 20.075], [-4.373, 5.985, 20.071], [-3.758, 8.539, 20.087], [-6.237, 9.045, 20.082], [-5.618, 11.557, 20.083], [0.594, 4.974, 20.081], [1.209, 7.52, 20.093], [-1.273, 8.033, 20.09], [-2.204, 9.537, 22.05], [-5.921, 4.991, 22.019], [-4.069, 12.581, 22.006], [-7.783, 8.016, 22.001], [-1.581, 1.442, 22.026], [-0.954, 3.979, 22.043], [-3.442, 4.474, 22.04], [-2.821, 6.995, 21.996], [-5.303, 7.507, 22.013], [-4.687, 10.046, 22.034], [1.522, 3.469, 22.047], [2.138, 6.004, 22.01], [-0.34, 6.499, 22.014], [0.279, 9.036, 22.035]]}, "structure_relaxed_in_r2scan": {"lattice_angstrom": [[4.346, 7.089, 0.0], [-8.692, 7.089, 0.0], [2.811, -4.62, 40.234]], "species": ["Cu", "Cu", "Cu", "Cu", "Cu", "Cu", "Cu", "Cu", "Cu", "Cu", "Cu", "Cu", "Cu", "Cu", "Cu", "Cu", "Cu", "Cu", "Cu", "Au", "Au", "Cu", "Au", "Au", "Cu", "Au", "Au", "Au", "Cd", "Cd", "Cd", "Se", "Se", "Se", "Se", "Se", "Cd", "Cd", "Cd", "Se", "Se", "Cd", "Se", "Se", "Cd", "Cd", "Cd", "Se", "Cd", "Se", "Cd", "Se", "Cd", "Se", "Cd", "Se", "Cd", "Se", "Cd", "Se", "Cd", "Se", "Cd", "Se", "Cd", "Se", "Cd", "Se", "Cd", "Se", "Cd", "Se", "Cd", "Se", "Cd", "Se", "Cd", "Se", "Cd", "Se", "Cd", "Se", "Cd", "Se", "Cd", "Se", "Cd", "Se", "Cd", "Se", "Cd", "Se", "Cd", "Se", "Cd", "Cd", "Se", "Se", "Cd", "Se", "Se", "Cd", "Cd", "Cd", "Se", "Se", "Se", "Se", "Se", "Cd", "Cd", "Cd", "Au", "Au", "Au", "Cu", "Au", "Cu", "Au", "Au", "Au", "Cu", "Cu", "Cu", "Cu", "Cu", "Cu", "Cu", "Cu", "Cu", "Cu", "Cu", "Cu", "Cu", "Cu", "Cu", "Cu", "Cu", "Cu", "Cu", "Cu", "Au", "Cu", "Au", "Cu", "Au", "Cu", "Au", "Cu", "Au", "Cu", "Au", "Cu", "Au", "Cu", "Cu", "Cu", "Cu", "Cu", "Cu", "Cu", "Cu", "Cu", "Cu", "Cu", "Cu", "Cu", "Cu", "Cu", "Au", "Cu", "Au", "Cu", "Au", "Cu", "Au", "Cu", "Au", "Cu", "Au", "Cu", "Au"], "cartesian_positions_angstrom": [[-1.611, 1.521, -16.273], [-4.063, 12.581, -16.26], [-2.828, 7.066, -16.269], [-3.468, 4.537, -16.263], [-5.323, 7.552, -16.261], [0.239, 9.099, -16.246], [-0.342, 6.517, -16.254], [2.104, 5.994, -16.236], [-7.797, 8.118, -16.23], [-4.707, 10.1, -16.226], [-0.957, 4.017, -16.214], [1.498, 3.532, -16.196], [-5.977, 5.017, -16.186], [-2.233, 9.643, -16.182], [3.665, 7.039, -14.564], [-2.519, 3.022, -14.474], [-1.283, 8.052, -14.407], [-6.237, 9.082, -14.396], [-4.422, 6.021, -14.434], [1.213, 7.582, -14.318], [-1.945, 5.57, -14.315], [0.528, 5.013, -14.263], [-3.766, 8.552, -14.288], [-5.672, 11.619, -14.272], [-3.172, 11.114, -14.227], [-6.881, 6.606, -14.251], [-0.666, 10.545, -14.226], [-0.053, 2.414, -14.167], [-0.197, 6.98, -12.015], [0.031, 0.267, -12.012], [-4.533, 7.188, -11.974], [-4.268, 11.648, -11.886], [0.035, 4.213, -11.896], [-4.373, 4.435, -11.841], [2.061, 7.872, -10.72], [-2.271, 7.917, -10.654], [-2.216, 3.429, -10.655], [-2.162, 10.565, -10.613], [-6.389, 10.69, -10.607], [-6.559, 8.045, -10.521], [-2.172, 4.391, -8.165], [2.168, 7.118, -8.183], [-2.176, 11.494, -8.12], [2.186, 4.456, -8.106], [-2.177, 7.054, -8.15], [-6.532, 7.058, -8.073], [0.009, 10.616, -6.891], [-0.012, 7.956, -6.901], [-4.347, 10.617, -6.884], [-4.338, 7.958, -6.886], [0.006, 3.549, -6.901], [-0.024, 0.89, -6.886], [0.0, 7.088, -4.391], [0.0, 4.424, -4.391], [-4.346, 7.088, -4.391], [-4.346, 4.424, -4.391], [-4.346, 14.177, -4.391], [-4.346, 11.513, -4.391], [-2.173, 3.544, -3.136], [2.173, 7.968, -3.136], [-2.173, 10.633, -3.136], [-2.173, 7.968, -3.136], [-6.519, 10.633, -3.136], [-6.519, 7.968, -3.136], [2.173, 7.088, -0.627], [2.173, 4.424, -0.627], [-2.173, 7.088, -0.627], [-2.173, 4.424, -0.627], [-6.519, 7.088, -0.627], [-2.173, 11.513, -0.627], [0.0, 3.544, 0.627], [0.0, 0.879, 0.627], [0.0, 10.633, 0.627], [0.0, 7.968, 0.627], [-4.346, 10.633, 0.627], [-4.346, 7.968, 0.627], [-4.346, 14.177, 3.136], [-4.346, 11.513, 3.136], [0.0, 7.088, 3.136], [0.0, 4.424, 3.136], [-4.346, 7.088, 3.136], [-4.346, 4.424, 3.136], [-6.519, 10.633, 4.391], [-6.519, 7.968, 4.391], [-2.173, 3.544, 4.391], [2.173, 7.968, 4.391], [-2.173, 10.633, 4.391], [-2.173, 7.968, 4.391], [-6.511, 7.066, 6.881], [-2.156, 11.497, 6.885], [2.189, 7.09, 6.899], [2.159, 4.431, 6.884], [-2.159, 7.066, 6.889], [-2.176, 4.407, 6.901], [-4.35, 10.592, 8.065], [0.005, 10.592, 8.147], [0.024, 0.909, 8.099], [-4.342, 7.941, 8.124], [0.005, 3.569, 8.178], [0.009, 7.93, 8.157], [-4.372, 11.588, 10.507], [-4.319, 7.007, 10.617], [-8.542, 7.142, 10.598], [-0.012, 6.972, 10.647], [-4.443, 4.365, 10.65], [-0.089, 4.328, 10.713], [-2.174, 7.972, 11.83], [2.233, 7.791, 11.864], [-6.424, 8.106, 11.885], [-2.365, 10.712, 11.965], [-2.351, 3.436, 11.98], [2.227, 3.81, 12.007], [2.125, 5.904, 14.142], [-2.829, 6.942, 14.186], [-4.695, 10.102, 14.238], [-5.333, 7.523, 14.203], [-7.836, 8.006, 14.255], [-1.633, 1.412, 14.25], [-5.935, 4.97, 14.27], [0.245, 9.059, 14.292], [-0.954, 3.992, 14.306], [-2.233, 9.516, 14.411], [-4.064, 12.574, 14.359], [-3.454, 4.458, 14.378], [-0.337, 6.514, 14.439], [1.502, 3.444, 14.549], [-4.392, 6.052, 16.151], [-3.784, 8.5, 16.159], [3.687, 7.01, 16.175], [1.228, 7.49, 16.182], [-6.87, 6.5, 16.209], [-0.053, 2.4, 16.211], [-1.926, 5.515, 16.226], [-5.616, 11.607, 16.221], [-2.505, 2.921, 16.219], [-3.142, 11.043, 16.23], [-0.643, 10.557, 16.234], [-1.281, 8.015, 16.24], [-6.221, 8.983, 16.236], [0.574, 5.017, 16.251], [-2.203, 9.54, 18.146], [-5.922, 4.984, 18.147], [-4.068, 12.572, 18.15], [-7.799, 8.011, 18.185], [-1.584, 1.43, 18.156], [-0.962, 3.962, 18.146], [-3.448, 4.474, 18.122], [-2.839, 7.019, 18.172], [-5.314, 7.511, 18.174], [-4.688, 10.042, 18.154], [1.519, 3.458, 18.119], [2.142, 6.007, 18.179], [-0.347, 6.502, 18.194], [0.285, 9.023, 18.178], [-0.656, 10.547, 20.103], [-3.126, 11.05, 20.1], [-6.85, 6.487, 20.096], [3.688, 7.003, 20.099], [-0.04, 2.461, 20.102], [-2.512, 2.968, 20.107], [-1.886, 5.475, 20.092], [-4.371, 5.977, 20.094], [-3.77, 8.535, 20.1], [-6.244, 9.043, 20.1], [-5.62, 11.549, 20.106], [0.601, 4.96, 20.103], [1.208, 7.522, 20.118], [-1.283, 8.025, 20.106], [-2.208, 9.528, 22.084], [-5.921, 4.984, 22.044], [-4.07, 12.574, 22.022], [-7.789, 8.002, 22.015], [-1.582, 1.436, 22.044], [-0.952, 3.98, 22.054], [-3.444, 4.468, 22.064], [-2.83, 6.99, 22.017], [-5.306, 7.504, 22.032], [-4.684, 10.042, 22.053], [1.521, 3.455, 22.079], [2.133, 5.998, 22.044], [-0.343, 6.5, 22.028], [0.274, 9.032, 22.052]]}}], "notes_on_the_results": {"notes": ["at electron barriers under 0.16 eV the Fermi level is inside r²SCAN's own conduction band, whose electrons may hold the barrier up", "the search could add or remove atoms at the chemical potentials given, as if from a reservoir, and the interface energy includes what that gained; had the two crystals been their only source, with pure elements left over, the same cells would give 1.07 J/m², or less if those elements reacted in turn", "the calculated gap is 0.2 to 0.4 eV narrower than the measured one"]}, "run_times": ["structure search with the learned potential PET-MAD, 2 runs (115 to 182 atoms): 821 to 1,379 s each on 16 vCPUs (AMD EPYC).", "r²SCAN relaxation in our DFT code (115 atoms): 444 s on 16 vCPUs (Intel Xeon).", "r²SCAN single point in our DFT code (115 atoms): 996 s on 16 vCPUs (AMD EPYC).", "r²SCAN relaxation in our DFT code (182 atoms): 212 s on 60 vCPUs (AMD EPYC).", "r²SCAN single point in our DFT code (182 atoms): 506 s on 60 vCPUs (Intel Xeon)."]}